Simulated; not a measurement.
{"material": "amorphous In₅₀Ga₂₃Sn₁₈Zn₉ oxide", "nominal_atomic_percent": {"Ga": 9.04, "In": 19.65, "O": 60.71, "Sn": 7.07, "Zn": 3.54}, "how_its_cells_were_made": "The learned potential PET-MAD-S 1.6 cooled 6 melts of about 99 atoms (starting temperature 3300 to 3800 K) at 72 to 84 K/ps, with its pressure corrected to DFT's, to 45% of their starting temperature, and then to 300 K in a few ps. VASP, in r²SCAN+rVV10 without spin, then relaxed each glass's atoms and volume at 0 K. Springs kept the hot anions from pairing. So fast a quench leaves more disorder than a real glass has, and the composition may really crystallise or unmix.", "cell": "Number 1 of 6. One cell's values scatter about the glass's.", "atoms_in_the_cell": {"Ga": 9, "In": 19, "O": 60, "Sn": 7, "Zn": 4}, "structure": {"method": "A learned potential's quench, last relaxed in r²SCAN+rVV10 by our DFT code.", "cubic_cell_side_angstrom": 10.718, "positions_angstrom": {"Ga": [[1.26, 8.39, 4.22], [7.66, 10.45, 7.16], [0.11, 9.27, 7.14], [3.82, 10.33, 3.26], [10.01, 6.76, 2.07], [2.62, 7.18, 6.77], [4.6, 4.77, 6.24], [4.97, 6.42, 0.84], [6.25, 0.28, 4.28]], "In": [[6.72, 3.65, 1.71], [2.27, 4.72, 1.49], [4.26, 2.83, 3.72], [5.15, 7.82, 8.85], [8.61, 1.13, 2.49], [8.7, 9.03, 4.16], [0.83, 0.74, 3.81], [9.56, 9.37, 0.21], [0.64, 1.76, 0.4], [6.04, 4.62, 9.11], [4.33, 2.12, 0.26], [1.73, 3.76, 5.72], [10.66, 1.58, 7.45], [6.03, 10.03, 0.84], [5.16, 1.92, 7.36], [2.47, 8.63, 0.97], [7.84, 6.79, 10.54], [9.86, 6.18, 5.61], [2.68, 4.3, 8.96]], "O": [[3.79, 3.12, 5.84], [7.73, 3.47, 9.44], [2.81, 4.4, 3.64], [4.41, 5.86, 9.69], [0.32, 5.23, 1.98], [6.35, 3.9, 3.83], [6.66, 8.92, 7.47], [5.1, 6.13, 5.19], [7.0, 1.16, 8.12], [6.07, 3.96, 7.04], [1.8, 0.04, 0.12], [9.46, 10.54, 7.57], [10.13, 5.75, 7.69], [0.98, 1.76, 5.66], [3.24, 8.57, 9.68], [8.61, 5.56, 2.91], [1.22, 10.63, 8.04], [9.56, 0.67, 0.62], [4.59, 0.33, 10.1], [2.29, 3.04, 0.13], [6.99, 6.47, 8.59], [4.45, 3.1, 9.04], [8.67, 7.87, 1.43], [7.24, 10.29, 2.71], [9.06, 3.01, 6.99], [3.18, 6.64, 1.58], [4.51, 3.64, 1.62], [7.64, 10.17, 10.22], [9.54, 5.5, 10.21], [4.28, 9.45, 1.74], [8.87, 2.49, 4.18], [7.17, 7.78, 4.63], [1.17, 7.79, 7.78], [3.75, 0.44, 7.44], [1.08, 3.44, 7.82], [0.51, 2.36, 2.46], [5.95, 7.93, 0.1], [9.49, 8.14, 6.24], [5.15, 1.14, 2.93], [10.01, 2.25, 9.45], [1.06, 9.7, 5.52], [7.98, 5.24, 5.55], [2.31, 7.09, 4.93], [10.37, 7.56, 3.76], [4.15, 8.05, 7.07], [2.98, 5.34, 7.05], [5.46, 6.4, 2.64], [6.17, 1.79, 5.48], [4.87, 9.81, 4.71], [2.01, 9.43, 2.94], [9.95, 10.38, 3.19], [8.71, 3.06, 1.61], [6.52, 5.26, 0.45], [6.56, 1.78, 0.61], [0.47, 7.92, 0.55], [9.39, 8.11, 9.23], [0.09, 4.58, 4.77], [2.87, 1.0, 4.08], [1.62, 5.6, 10.09], [7.76, 10.51, 5.32]], "Sn": [[7.6, 3.24, 5.59], [7.98, 1.47, 9.91], [9.92, 3.9, 3.04], [9.5, 4.11, 8.67], [0.24, 6.81, 9.4], [2.9, 10.43, 9.14], [6.84, 5.95, 3.98]], "Zn": [[5.59, 8.33, 5.75], [2.52, 0.39, 6.02], [8.17, 7.66, 7.61], [3.71, 6.26, 3.65]]}}, "density": {"method": "The volume that VASP's r²SCAN+rVV10 gave after the learned potential's quench.", "known_error": "It was 4% from the measured density (root mean square) in 45 oxide glasses and dense films.", "g_per_cm3": 6.56}, "thermal_conductivity": {"method": "Calculated by the harmonic theory of Allen and Feldman, in r²SCAN+rVV10 without spin, by our plane-wave PAW DFT code. That relaxed the cell's atoms again at its volume, to 0.003 eV/Å, and found its force constants by perturbation theory, at 500 eV and Γ. They were interpolated to 4×4×4 wavevectors, with the long-ranged forces of the Born charges. A mode's diffusivity sums its couplings to the others by the heat flux, and we gave that sum's delta function a Gaussian's standard deviation of 1 meV, which is four spacings of the lower half of the modes. The modes have Bose–Einstein statistics, and the structure is frozen at every temperature. Anharmonicity, the long free paths of sound waves, any electrons' heat and a film's interfaces are left out.", "known_error": "It usually reads low, and it failed its check on films. For about 55 bulk oxide glasses at room temperature, it gave a median 0.8 of the measured value, and 0.65 to 1.1 for eight in ten. About a quarter of those were measured as diffusivities, which we multiplied by our own heat capacities. For 19 oxide and nitride films the median was 0.8 too, but that range was 0.5 to 1.6, and it predicted the changes between one laboratory's films no better than assuming none. In–Zn and In–Ga–Zn oxides read 0.45 to 0.75, and no oxide of Hf or Zr could be checked. Other temperatures are nearly unchecked, and the cold values can be much lower still, as Si₃N₄'s was at 100 K.", "at_300_k_w_per_m_k": 0.826, "along_x_y_and_z_at_300_k_w_per_m_k": [0.842, 0.838, 0.798], "by_temperature_w_per_m_k": {"100 K": 0.454, "150 K": 0.603, "200 K": 0.706, "250 K": 0.777, "300 K": 0.826, "400 K": 0.886, "500 K": 0.918, "600 K": 0.937}}, "dielectric_response": {"method": "Perturbation theory in r²SCAN+rVV10 by our DFT code, on a shifted 2×2×2 mesh, with the ions' part from the harmonic modes at Γ. One soft mode can dominate that part in a cell.", "known_error": "These weren't themselves checked against measurements. In 356 oxide cells both constants were a median 2% above those of a method in VASP, whose static constant erred by about 25% against measured oxides. That one was 1.6 to 1.8 times too high for five of nine films with much La or Zr, and only 0.4 to 0.6 of the four highest measured constants, those of Nb₂O₅, SrTa₂O₆, LaLuO₃ and a bismuth borate.", "electronic_dielectric_constant": 4.32, "static_dielectric_constant": 17.2, "mean_born_charges_e": {"Ga": 2.98, "In": 3.3, "O": -2.11, "Sn": 4.0, "Zn": 2.22}}, "run_times": ["r²SCAN+rVV10 relaxation, perturbation theory with a field and Allen–Feldman sums in our DFT code (99 atoms): 636 s on 16 vCPUs (AMD EPYC)."]}